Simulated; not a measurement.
{"formula": "CsPt(SO4)2", "space_group": "P-1", "property": "Bader charges", "method": {"name": "r²SCAN, with Bader's analysis of the density", "program": "our DFT code", "known_error": "In our tests on over 100 crystals, our DFT code's and VASP's mean charges of an element differed by 0.01 e in the median, and by about 0.3 e at most, in perchlorates, where our DFT code's match a calculation with all the electrons."}, "notes": ["Sites are numbered by element in the order of the structure's list, and are given only where an element's atoms differ by 0.05 e or more.", "A Bader charge is not an oxidation state: in a salt it's usually smaller, and in an alloy it also counts how the atoms share the space.", "Our own script averages the atoms' charges, and gives any maximum of the density on a bond between two like atoms of a non-metal or metalloid to those atoms.", "The values leave out spin–orbit coupling.", "The remaining notes are on the crystal's structure and ground state.", "With spin–orbit coupling a gap in r²SCAN is usually too narrow, so it needn't be nearer the real one than the gap without.", "The magnetic orders were compared without spin–orbit coupling, which is strong on Pt, and can change which is lowest.", "r²SCAN can choose the wrong magnetic order, or give one to a crystal that really has none."], "caution": "The crystal's structure or ground state is in some doubt; see the notes after the results.", "values": {"mean_charges_e": {"Cs": 0.94, "Pt": 1.32, "S": 4.0, "O": -1.28}, "charges_of_unlike_sites_e": {"O1": -1.18, "O2": -1.19, "O3": -1.39, "O4": -1.37}, "mean_basin_volumes_Å3": {"Cs": 34.7, "Pt": 21.1, "S": 3.7, "O": 16.0}}, "structure": {"cell": {"a": 4.226, "b": 5.225, "c": 9.146, "alpha": 78.33, "beta": 89.81, "gamma": 76.07}, "sites": [["Cs", "1a", 0, 0, 0], ["Pt", "1g", 0, 0.5, 0.5], ["S", "2i", 0.461, 0.6189, 0.7276], ["O", "2i", 0.2121, 0.7255, 0.5934], ["O", "2i", 0.2454, 0.5805, 0.3218], ["O", "2i", 0.3317, 0.4602, 0.85], ["O", "2i", 0.4439, 0.1499, 0.2423]], "relaxed_in": "r²SCAN", "starting_structure": "a calculated one from the Open Quantum Materials Database"}, "ground_state": {"method": "r²SCAN", "program": "our DFT code", "energy_above_hull_meV_per_atom": 4, "magnetic_order": "antiferromagnetic"}, "notes_on_the_results": {"notes": ["The remaining notes are on the crystal's structure and ground state.", "Without a U, the gap in r²SCAN of a compound with moments on an open d shell can be several times too narrow."]}, "run_times": {"this_property": ["Our DFT code, r²SCAN single point with Bader charges (24 atoms, 120 k-points, spin-polarised): 29 s on 16 vCPUs (AMD EPYC)."]}}